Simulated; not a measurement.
{"material": "monolayer HfS₂ on Sn(100)", "family": "contacts to monolayer semiconductors", "design": {"channel": "HfS2", "contact": "Sn", "face": null}, "system": "monolayer HfS₂ on Sn(100)", "channel": "HfS₂", "contact": "Sn", "contact_structure": "white tin", "contact_face": "(100)", "method": "One unstrained sheet on a slab of the contact, relaxed in r²SCAN+rVV10 by our DFT code, with 0.1 eV of Gaussian smearing, from a structure that the learned potential PET-MAD had chosen and relaxed. The free sheet's HSE06 band edges, with spin–orbit shifts from r²SCAN in VASP, are placed by the electrostatic potential at the sheet's innermost atoms. The values are the cells' weighted mean.", "check_against_measurements": {"summary": "Against published spectra of 18 monolayers on clean conductors (such as those of Bruix et al.), hole barriers were 0.20 eV off (root mean square, and 0.64 at worst), and the change from one channel to another 0.13 eV off, while three monolayer transistors' electron barriers (Xing et al. and Liu et al.) were 0.16 to 0.63 eV under the calculated ones. The change from one contact to another is much less sure: in those spectra it was 0.23 eV off, no better than predicting no change (0.20), and in devices, mostly of thicker flakes that were calculated as one sheet, it was 0.34 eV off against 0.42, a gain that rests on one laboratory's series, with only 5 of 14 large calculated changes measured at half their size or more. One more measured contact gave no result, as its relaxation didn't settle. A later comparison, with one spectrum each of MoSSe, WSSe, PtTe₂, phosphorene, arsenene and PbI₂ (such as that of Sakano et al.), was worse: their hole barriers were 0.38 eV off (0.73 for phosphorene), and a change of channel 0.41 eV, against 0.73 for predicting none. Beyond those, only the dichalcogenides of Mo and W, PtSe₂, InSe and GaSe were compared. The other properties, the metallic compounds and most of the other contacts weren't.", "properties": {"electron barrier": {"bar": "missed, with an error of 0.23 eV in a change of contact in spectra, against 0.20 for predicting no change, though it met the bar in devices and, over all the spectra, for a change of channel", "least_change_taken_as_resolved": "0.45 eV"}, "hole barrier": {"bar": "missed, with an error of 0.23 eV in a change of contact in spectra, against 0.20 for predicting no change, though it met the bar in devices and, over all the spectra, for a change of channel", "least_change_taken_as_resolved": "0.45 eV"}}, "failed": {"a barrier's change between two contacts, against spectra": "an error in a change of 0.23 eV, against a bar of 0.40 and 0.20 for predicting no change, though it beat that against devices"}}, "limits": "This is an ideal, clean and static contact to an undoped sheet, unlike a metal that is evaporated straight onto one. The free sheet's edges are moved rigidly, which leaves out the contact's screening of the gap and the mixing of their states. Barriers read from transistors can be far lower. Only pure Fe, Co and Ni have spin, and no charge density wave is looked for, though a contact's free top layer can relax into one. The sheet can shift one thin slab's work function by up to about 0.3 eV.", "definitions": "The electron barrier is the sheet's conduction edge less the Fermi level, and the hole barrier the Fermi level less its valence edge. The spacing is between the two facing planes of atoms. The work of separation parts the two without letting either relax.", "free_sheet": {"structure": "1T", "lattice_A": [3.633, 3.633], "ionisation_energy_eV": 6.946, "electron_affinity_eV": 4.893}, "values": {"electron_barrier_eV": 0.281, "hole_barrier_eV": 1.772, "work_function_of_slab_underside_eV": 4.196, "vacuum_level_change_on_adding_sheet_eV": 0.922, "rigid_work_of_separation_J_per_m2": 0.4, "spacing_between_outer_planes_A": 3.214}, "cells": [{"contact_thickness": "4 planes", "contact_strains": [0.0088, -0.0063], "area_A2": 148.61, "weight": 0.5, "values": {"electron_barrier_eV": 0.284, "hole_barrier_eV": 1.769, "work_function_of_slab_underside_eV": 4.181, "vacuum_level_change_on_adding_sheet_eV": 0.942, "rigid_work_of_separation_J_per_m2": 0.397, "spacing_between_outer_planes_A": 3.247}, "largest_force_eV_per_A": 0.014, "structure_from_learned_potential": {"cell_A": [[0.0, 6.293, 0.0], [-23.616, -3.146, 0.0], [0.0, 0.0, 28.722]], "symbols": ["Hf", "S", "S", "Hf", "S", "S", "Hf", "S", "S", "Hf", "S", "S", "Hf", "S", "S", "Hf", "S", "S", "Hf", "S", "S", "Hf", "S", "S", "Hf", "S", "S", "Hf", "S", "S", "Hf", "S", "S", "Hf", "S", "S", "Hf", "S", "S", "Sn", "Sn", "Sn", "Sn", "Sn", "Sn", "Sn", "Sn", "Sn", "Sn", "Sn", "Sn", "Sn", "Sn", "Sn", "Sn", "Sn", "Sn", "Sn", "Sn", "Sn", "Sn", "Sn", "Sn", "Sn", "Sn", "Sn", "Sn", "Sn", "Sn", "Sn", "Sn", "Sn", "Sn", "Sn", "Sn", "Sn", "Sn", "Sn", "Sn", "Sn", "Sn", "Sn", "Sn", "Sn", "Sn", "Sn", "Sn", "Sn", "Sn", "Sn", "Sn", "Sn", "Sn", "Sn", "Sn", "Sn", "Sn", "Sn", "Sn", "Sn", "Sn", "Sn", "Sn"], "positions_A": [[-22.578, 4.554, 20.291], [-22.573, 6.656, 21.709], [-20.755, 5.601, 18.824], [-18.939, 4.552, 20.297], [-18.944, 6.657, 21.713], [-17.133, 5.607, 18.83], [-20.757, 7.709, 20.286], [-20.76, 9.8, 21.716], [-18.936, 8.753, 18.832], [-15.306, 4.561, 20.291], [-15.313, 6.655, 21.719], [-13.496, 5.607, 18.835], [-17.127, 7.706, 20.292], [-17.122, 9.802, 21.717], [-15.3, 8.75, 18.83], [-11.677, 4.564, 20.295], [-11.674, 6.657, 21.722], [-9.855, 5.605, 18.832], [-13.494, 7.7, 20.301], [-13.492, 9.805, 21.717], [-11.681, 8.754, 18.832], [-8.046, 4.558, 20.29], [-8.039, 6.656, 21.714], [-6.221, 5.608, 18.828], [-9.857, 7.702, 20.295], [-9.86, 9.803, 21.715], [-8.053, 8.75, 18.829], [-4.41, 4.553, 20.296], [-4.408, 6.659, 21.71], [-2.601, 5.603, 18.824], [-6.224, 7.71, 20.289], [-6.228, 9.803, 21.716], [-4.41, 8.754, 18.83], [-0.772, 4.557, 20.287], [-0.779, 6.655, 21.71], [1.036, 5.605, 18.828], [-2.594, 7.709, 20.285], [-2.589, 9.801, 21.714], [-0.768, 8.752, 18.826], [0.002, -0.443, 15.637], [-5.913, -0.452, 15.722], [-11.816, -0.452, 15.594], [-17.712, -0.446, 15.696], [-0.014, 2.701, 15.67], [-5.907, 2.696, 15.599], [-11.813, 2.692, 15.737], [-17.726, 2.702, 15.62], [-8.871, -0.431, 15.669], [-14.759, -0.425, 15.64], [-20.672, -0.403, 15.757], [-2.964, 2.728, 15.626], [-8.854, 2.716, 15.691], [-14.774, 2.724, 15.729], [-20.669, 2.736, 15.615], [-2.953, 5.88, 15.746], [-20.664, -1.575, 12.858], [-2.952, 1.572, 12.858], [-8.856, 1.572, 12.858], [-14.76, 1.572, 12.858], [-20.664, 1.572, 12.858], [-2.952, 4.718, 12.858], [-8.856, 4.718, 12.858], [-14.76, -1.575, 12.858], [-5.904, 0.785, 12.858], [-11.808, 0.785, 12.858], [-17.712, 0.785, 12.858], [-0.0, 3.932, 12.858], [-5.904, 3.932, 12.858], [-11.808, 3.932, 12.858], [-17.712, 3.932, 12.858], [-0.0, 0.785, 12.858], [-17.712, -0.003, 9.898], [-23.616, -0.003, 9.898], [-5.904, 3.144, 9.898], [-11.808, 3.144, 9.898], [-17.712, 3.144, 9.898], [-23.616, 3.144, 9.898], [-5.904, -0.003, 9.898], [-11.808, -0.003, 9.898], [-2.952, 2.357, 9.897], [-8.856, 2.357, 9.897], [-14.76, 2.357, 9.897], [-20.664, 2.357, 9.897], [-2.952, 5.504, 9.897], [-8.856, -0.79, 9.897], [-14.76, -0.79, 9.897], [-20.664, -0.79, 9.897], [-14.759, 1.569, 7.001], [-20.664, 1.569, 7.001], [-2.951, 4.715, 7.001], [-8.855, 4.715, 7.001], [-14.759, -1.578, 7.001], [-20.664, -1.578, 7.001], [-2.951, 1.569, 7.001], [-8.855, 1.569, 7.001], [-23.616, 0.782, 7.0], [-5.904, 3.929, 7.0], [-11.808, 3.929, 7.0], [-17.712, 3.929, 7.0], [-23.616, -2.364, 7.0], [-5.904, 0.782, 7.0], [-11.808, 0.782, 7.0], [-17.712, 0.782, 7.0]]}, "structure_after_dft": {"cell_A": [[0.0, 6.293, 0.0], [-23.616, -3.146, 0.0], [0.0, 0.0, 28.722]], "symbols": ["Hf", "S", "S", "Hf", "S", "S", "Hf", "S", "S", "Hf", "S", "S", "Hf", "S", "S", "Hf", "S", "S", "Hf", "S", "S", "Hf", "S", "S", "Hf", "S", "S", "Hf", "S", "S", "Hf", "S", "S", "Hf", "S", "S", "Hf", "S", "S", "Sn", "Sn", "Sn", "Sn", "Sn", "Sn", "Sn", "Sn", "Sn", "Sn", "Sn", "Sn", "Sn", "Sn", "Sn", "Sn", "Sn", "Sn", "Sn", "Sn", "Sn", "Sn", "Sn", "Sn", "Sn", "Sn", "Sn", "Sn", "Sn", "Sn", "Sn", "Sn", "Sn", "Sn", "Sn", "Sn", "Sn", "Sn", "Sn", "Sn", "Sn", "Sn", "Sn", "Sn", "Sn", "Sn", "Sn", "Sn", "Sn", "Sn", "Sn", "Sn", "Sn", "Sn", "Sn", "Sn", "Sn", "Sn", "Sn", "Sn", "Sn", "Sn", "Sn", "Sn"], "positions_A": [[-22.576, 4.544, 20.316], [-22.574, 6.646, 21.741], [-20.757, 5.594, 18.848], [-18.942, 4.544, 20.316], [-18.943, 6.647, 21.741], [-17.128, 5.598, 18.852], [-20.758, 7.695, 20.313], [-20.759, 9.79, 21.744], [-18.94, 8.745, 18.852], [-15.307, 4.547, 20.317], [-15.311, 6.645, 21.746], [-13.495, 5.599, 18.856], [-17.127, 7.693, 20.314], [-17.124, 9.791, 21.743], [-15.301, 8.742, 18.852], [-11.676, 4.549, 20.316], [-11.675, 6.644, 21.747], [-9.853, 5.598, 18.856], [-13.494, 7.69, 20.321], [-13.491, 9.794, 21.745], [-11.676, 8.743, 18.855], [-8.044, 4.546, 20.32], [-8.039, 6.646, 21.747], [-6.223, 5.597, 18.854], [-9.856, 7.691, 20.322], [-9.86, 9.794, 21.747], [-8.049, 8.744, 18.854], [-4.408, 4.543, 20.32], [-4.408, 6.647, 21.744], [-2.597, 5.595, 18.85], [-6.224, 7.694, 20.315], [-6.226, 9.79, 21.746], [-4.408, 8.746, 18.855], [-0.774, 4.545, 20.314], [-0.777, 6.645, 21.742], [1.038, 5.599, 18.852], [-2.593, 7.694, 20.315], [-2.59, 9.791, 21.745], [-0.773, 8.744, 18.852], [0.01, -0.584, 15.592], [-5.906, -0.582, 15.634], [-11.807, -0.581, 15.573], [-17.703, -0.582, 15.62], [-0.006, 2.563, 15.607], [-5.898, 2.565, 15.575], [-11.804, 2.565, 15.642], [-17.716, 2.564, 15.582], [-8.862, -0.217, 15.597], [-14.755, -0.219, 15.584], [-20.666, -0.218, 15.65], [-2.955, 2.927, 15.578], [-8.849, 2.93, 15.609], [-14.767, 2.93, 15.628], [-20.663, 2.926, 15.574], [-2.946, 6.075, 15.64], [-20.664, -1.575, 12.878], [-2.952, 1.572, 12.878], [-8.856, 1.572, 12.878], [-14.76, 1.572, 12.878], [-20.664, 1.572, 12.878], [-2.952, 4.718, 12.878], [-8.856, 4.718, 12.878], [-14.76, -1.575, 12.878], [-5.904, 0.785, 12.878], [-11.808, 0.785, 12.878], [-17.712, 0.785, 12.878], [-0.0, 3.932, 12.878], [-5.904, 3.932, 12.878], [-11.808, 3.932, 12.878], [-17.712, 3.932, 12.878], [-0.0, 0.785, 12.878], [-17.712, -0.003, 9.876], [-23.616, -0.003, 9.876], [-5.904, 3.144, 9.876], [-11.808, 3.144, 9.876], [-17.712, 3.144, 9.876], [-23.616, 3.144, 9.876], [-5.904, -0.003, 9.876], [-11.808, -0.003, 9.876], [-2.952, 2.357, 9.875], [-8.856, 2.357, 9.875], [-14.76, 2.357, 9.875], [-20.664, 2.357, 9.875], [-2.952, 5.504, 9.875], [-8.856, -0.79, 9.875], [-14.76, -0.79, 9.875], [-20.664, -0.79, 9.875], [-14.759, 1.569, 7.007], [-20.664, 1.569, 7.007], [-2.951, 4.715, 7.007], [-8.855, 4.715, 7.007], [-14.759, -1.578, 7.007], [-20.664, -1.578, 7.007], [-2.951, 1.569, 7.007], [-8.855, 1.569, 7.007], [-23.616, 0.782, 7.006], [-5.904, 3.929, 7.006], [-11.808, 3.929, 7.006], [-17.712, 3.929, 7.006], [-23.616, -2.364, 7.006], [-5.904, 0.782, 7.006], [-11.808, 0.782, 7.006], [-17.712, 0.782, 7.006]]}}, {"contact_thickness": "5 planes", "contact_strains": [0.0088, -0.0063], "area_A2": 148.61, "weight": 0.5, "values": {"electron_barrier_eV": 0.278, "hole_barrier_eV": 1.775, "work_function_of_slab_underside_eV": 4.211, "vacuum_level_change_on_adding_sheet_eV": 0.903, "rigid_work_of_separation_J_per_m2": 0.404, "spacing_between_outer_planes_A": 3.18}, "largest_force_eV_per_A": 0.027, "structure_from_learned_potential": {"cell_A": [[0.0, 6.293, 0.0], [-23.616, -3.146, 0.0], [0.0, 0.0, 31.647]], "symbols": ["Hf", "S", "S", "Hf", "S", "S", "Hf", "S", "S", "Hf", "S", "S", "Hf", "S", "S", "Hf", "S", "S", "Hf", "S", "S", "Hf", "S", "S", "Hf", "S", "S", "Hf", "S", "S", "Hf", "S", "S", "Hf", "S", "S", "Hf", "S", "S", "Sn", "Sn", "Sn", "Sn", "Sn", "Sn", "Sn", "Sn", "Sn", "Sn", "Sn", "Sn", "Sn", "Sn", "Sn", "Sn", "Sn", "Sn", "Sn", "Sn", "Sn", "Sn", "Sn", "Sn", "Sn", "Sn", "Sn", "Sn", "Sn", "Sn", "Sn", "Sn", "Sn", "Sn", "Sn", "Sn", "Sn", "Sn", "Sn", "Sn", "Sn", "Sn", "Sn", "Sn", "Sn", "Sn", "Sn", "Sn", "Sn", "Sn", "Sn", "Sn", "Sn", "Sn", "Sn", "Sn", "Sn", "Sn", "Sn", "Sn", "Sn", "Sn", "Sn", "Sn", "Sn", "Sn", "Sn", "Sn", "Sn", "Sn", "Sn", "Sn", "Sn", "Sn", "Sn", "Sn", "Sn", "Sn", "Sn", "Sn"], "positions_A": [[-30.862, 1.442, 23.224], [-30.867, 3.548, 24.637], [-29.055, 2.497, 21.754], [-27.227, 1.448, 23.216], [-27.235, 3.543, 24.642], [-25.418, 2.495, 21.758], [-29.049, 4.597, 23.218], [-29.044, 6.692, 24.643], [-27.222, 5.639, 21.754], [-23.597, 1.454, 23.22], [-23.597, 3.545, 24.647], [-21.776, 2.495, 21.758], [-25.417, 4.589, 23.224], [-25.414, 6.693, 24.641], [-23.598, 5.642, 21.757], [-19.967, 1.448, 23.215], [-19.958, 3.544, 24.642], [-18.141, 2.498, 21.754], [-21.777, 4.589, 23.225], [-21.78, 6.693, 24.641], [-19.974, 5.638, 21.754], [-16.332, 1.442, 23.222], [-16.327, 3.548, 24.636], [-14.522, 2.491, 21.748], [-18.144, 4.598, 23.216], [-18.15, 6.692, 24.642], [-16.334, 5.644, 21.754], [-12.694, 1.445, 23.212], [-12.701, 3.545, 24.633], [-10.888, 2.496, 21.75], [-14.514, 4.599, 23.208], [-14.51, 6.69, 24.638], [-12.689, 5.642, 21.75], [-9.062, 1.452, 23.209], [-9.067, 3.543, 24.64], [-7.243, 2.497, 21.755], [-10.884, 4.591, 23.214], [-10.877, 6.692, 24.633], [-9.058, 5.637, 21.748], [-0.006, -0.452, 18.526], [-5.903, -0.444, 18.653], [-11.823, -0.439, 18.598], [-17.714, -0.443, 18.543], [-0.006, 2.69, 18.685], [-5.914, 2.706, 18.548], [-11.805, 2.709, 18.593], [-17.724, 2.699, 18.656], [-8.864, -0.407, 18.689], [-14.772, -0.418, 18.556], [-20.662, -0.428, 18.646], [-2.965, 2.724, 18.649], [-8.857, 2.733, 18.553], [-14.763, 2.735, 18.689], [-20.679, 2.717, 18.592], [-2.948, 5.869, 18.586], [-20.664, -1.575, 15.796], [-2.952, 1.572, 15.796], [-8.856, 1.572, 15.796], [-14.76, 1.572, 15.796], [-20.664, 1.572, 15.796], [-2.952, 4.718, 15.796], [-8.856, 4.718, 15.796], [-14.76, -1.575, 15.796], [-5.904, 0.785, 15.795], [-11.808, 0.785, 15.795], [-17.712, 0.785, 15.795], [-0.0, 3.932, 15.795], [-5.904, 3.932, 15.795], [-11.808, 3.932, 15.795], [-17.712, 3.932, 15.795], [-0.0, 0.785, 15.795], [-17.712, -0.003, 12.838], [-23.616, -0.003, 12.838], [-5.904, 3.144, 12.838], [-11.808, 3.144, 12.838], [-17.712, 3.144, 12.838], [-23.616, 3.144, 12.838], [-5.904, -0.003, 12.838], [-11.808, -0.003, 12.838], [-2.952, 2.357, 12.838], [-8.856, 2.357, 12.838], [-14.76, 2.357, 12.838], [-20.664, 2.357, 12.838], [-2.952, 5.504, 12.838], [-8.856, -0.79, 12.838], [-14.76, -0.79, 12.838], [-20.664, -0.79, 12.838], [-14.759, 1.569, 9.896], [-20.664, 1.569, 9.896], [-2.951, 4.715, 9.896], [-8.855, 4.715, 9.896], [-14.759, -1.578, 9.896], [-20.664, -1.578, 9.896], [-2.951, 1.569, 9.896], [-8.855, 1.569, 9.896], [-23.616, 0.782, 9.896], [-5.904, 3.929, 9.896], [-11.808, 3.929, 9.896], [-17.712, 3.929, 9.896], [-23.616, -2.364, 9.896], [-5.904, 0.782, 9.896], [-11.808, 0.782, 9.896], [-17.712, 0.782, 9.896], [-11.807, 3.141, 7.001], [-17.711, 3.141, 7.001], [-23.615, 3.141, 7.001], [-5.903, -0.006, 7.001], [-11.807, -0.006, 7.001], [-17.711, -0.006, 7.001], [-23.615, -0.006, 7.001], [-5.903, 3.141, 7.001], [-20.664, 2.354, 7.0], [-2.952, 5.501, 7.0], [-8.856, -0.792, 7.0], [-14.76, -0.792, 7.0], [-20.664, -0.792, 7.0], [-2.952, 2.354, 7.0], [-8.856, 2.354, 7.0], [-14.76, 2.354, 7.0]]}, "structure_after_dft": {"cell_A": [[0.0, 6.293, 0.0], [-23.616, -3.146, 0.0], [0.0, 0.0, 31.647]], "symbols": ["Hf", "S", "S", "Hf", "S", "S", "Hf", "S", "S", "Hf", "S", "S", "Hf", "S", "S", "Hf", "S", "S", "Hf", "S", "S", "Hf", "S", "S", "Hf", "S", "S", "Hf", "S", "S", "Hf", "S", "S", "Hf", "S", "S", "Hf", "S", "S", "Sn", "Sn", "Sn", "Sn", "Sn", "Sn", "Sn", "Sn", "Sn", "Sn", "Sn", "Sn", "Sn", "Sn", "Sn", "Sn", "Sn", "Sn", "Sn", "Sn", "Sn", "Sn", "Sn", "Sn", "Sn", "Sn", "Sn", "Sn", "Sn", "Sn", "Sn", "Sn", "Sn", "Sn", "Sn", "Sn", "Sn", "Sn", "Sn", "Sn", "Sn", "Sn", "Sn", "Sn", "Sn", "Sn", "Sn", "Sn", "Sn", "Sn", "Sn", "Sn", "Sn", "Sn", "Sn", "Sn", "Sn", "Sn", "Sn", "Sn", "Sn", "Sn", "Sn", "Sn", "Sn", "Sn", "Sn", "Sn", "Sn", "Sn", "Sn", "Sn", "Sn", "Sn", "Sn", "Sn", "Sn", "Sn", "Sn", "Sn"], "positions_A": [[-30.86, 1.444, 23.221], [-30.863, 3.548, 24.642], [-29.05, 2.496, 21.751], [-27.227, 1.448, 23.218], [-27.231, 3.546, 24.646], [-25.416, 2.5, 21.756], [-29.047, 4.596, 23.215], [-29.044, 6.69, 24.647], [-27.219, 5.642, 21.75], [-23.596, 1.454, 23.218], [-23.596, 3.544, 24.652], [-21.774, 2.5, 21.756], [-25.412, 4.593, 23.224], [-25.411, 6.695, 24.646], [-23.596, 5.643, 21.753], [-19.964, 1.448, 23.22], [-19.96, 3.546, 24.646], [-18.142, 2.497, 21.752], [-21.779, 4.593, 23.224], [-21.78, 6.695, 24.646], [-19.971, 5.643, 21.751], [-16.331, 1.444, 23.222], [-16.329, 3.548, 24.642], [-14.518, 2.492, 21.745], [-18.145, 4.597, 23.216], [-18.147, 6.691, 24.648], [-16.332, 5.646, 21.754], [-12.693, 1.446, 23.216], [-12.698, 3.545, 24.641], [-10.885, 2.497, 21.75], [-14.514, 4.596, 23.213], [-14.511, 6.69, 24.644], [-12.69, 5.644, 21.75], [-9.062, 1.45, 23.212], [-9.064, 3.543, 24.643], [-7.243, 2.5, 21.753], [-10.882, 4.592, 23.215], [-10.878, 6.692, 24.641], [-9.058, 5.638, 21.744], [-0.003, -0.401, 18.509], [-5.898, -0.388, 18.602], [-11.82, -0.385, 18.555], [-17.708, -0.397, 18.517], [-0.002, 2.752, 18.633], [-5.913, 2.754, 18.52], [-11.8, 2.761, 18.55], [-17.723, 2.755, 18.606], [-8.863, -0.427, 18.652], [-14.765, -0.427, 18.525], [-20.653, -0.436, 18.6], [-2.966, 2.715, 18.604], [-8.856, 2.723, 18.523], [-14.755, 2.716, 18.651], [-20.675, 2.712, 18.55], [-2.946, 5.863, 18.545], [-20.664, -1.575, 15.76], [-2.952, 1.572, 15.76], [-8.856, 1.572, 15.76], [-14.76, 1.572, 15.76], [-20.664, 1.572, 15.76], [-2.952, 4.718, 15.76], [-8.856, 4.718, 15.76], [-14.76, -1.575, 15.76], [-5.904, 0.785, 15.759], [-11.808, 0.785, 15.759], [-17.712, 0.785, 15.759], [-0.0, 3.932, 15.759], [-5.904, 3.932, 15.759], [-11.808, 3.932, 15.759], [-17.712, 3.932, 15.759], [-0.0, 0.785, 15.759], [-17.712, -0.003, 12.842], [-23.616, -0.003, 12.842], [-5.904, 3.144, 12.842], [-11.808, 3.144, 12.842], [-17.712, 3.144, 12.842], [-23.616, 3.144, 12.842], [-5.904, -0.003, 12.842], [-11.808, -0.003, 12.842], [-2.952, 2.357, 12.841], [-8.856, 2.357, 12.841], [-14.76, 2.357, 12.841], [-20.664, 2.357, 12.841], [-2.952, 5.504, 12.841], [-8.856, -0.79, 12.841], [-14.76, -0.79, 12.841], [-20.664, -0.79, 12.841], [-14.759, 1.569, 9.925], [-20.664, 1.569, 9.925], [-2.951, 4.715, 9.925], [-8.855, 4.715, 9.925], [-14.759, -1.578, 9.925], [-20.664, -1.578, 9.925], [-2.951, 1.569, 9.925], [-8.855, 1.569, 9.925], [-23.616, 0.782, 9.924], [-5.904, 3.929, 9.924], [-11.808, 3.929, 9.924], [-17.712, 3.929, 9.924], [-23.616, -2.364, 9.924], [-5.904, 0.782, 9.924], [-11.808, 0.782, 9.924], [-17.712, 0.782, 9.924], [-11.807, 3.141, 7.039], [-17.711, 3.141, 7.039], [-23.615, 3.141, 7.039], [-5.903, -0.006, 7.039], [-11.807, -0.006, 7.039], [-17.711, -0.006, 7.039], [-23.615, -0.006, 7.039], [-5.903, 3.141, 7.039], [-20.664, 2.354, 7.038], [-2.952, 5.501, 7.038], [-8.856, -0.792, 7.038], [-14.76, -0.792, 7.038], [-20.664, -0.792, 7.038], [-2.952, 2.354, 7.038], [-8.856, 2.354, 7.038], [-14.76, 2.354, 7.038]]}}], "notes_on_the_results": {"notes": ["in the slab's own method the sheet's conduction edge lies at +0.09 eV from the Fermi level, so with 0.1 eV of smearing electrons enter that band and hold the Fermi level there; the electron barrier uses HSE06's edge with its spin–orbit shift, which lies at +0.19 eV from that one"]}, "run_times": ["starting structure from the learned potential PET-MAD, 2 runs (103 to 119 atoms): 41 to 48 s each on 16 vCPUs (Intel Xeon).", "r²SCAN+rVV10 relaxation in our DFT code, 2 runs (103 to 119 atoms): 1,257 to 1,471 s each on 60 vCPUs (Intel Xeon).", "r²SCAN+rVV10 single point in our DFT code, 2 runs (103 to 119 atoms): 209 to 264 s each on 60 vCPUs (Intel Xeon).", "r²SCAN+rVV10 single points on the whole and its two parts in our DFT code, 2 runs (103 to 119 atoms): 261 to 394 s each on 60 vCPUs (AMD EPYC)."]}